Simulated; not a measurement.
{"formula": "Ca2NiRhO6", "space_group": "P2_1/c", "property": "effective masses", "method": {"name": "r²SCAN+U without spin–orbit coupling or phonons, as the bare bands' conductivity masses, averaged over each edge's carriers at 300 K", "program": "The DFT code and BoltzTraP2 26.3.1"}, "notes": ["A carrier's mass is the harmonic mean over directions.", "The distance to the next band is the least at one k-point, among the states within 0.1 eV of the edge.", "The moments are held in their order, which a real crystal may have lost at 300 K. Another order, even of nearly the same energy, can halve or double a heavy mass.", "These masses can depend strongly on the U, and with the same U two codes differed by a quarter in one of our tests. Real carriers in such a crystal may hop as small polarons, which are left out.", "The remaining notes are on the crystal's structure and ground state.", "r²SCAN+U can choose the wrong magnetic order, or give one to a crystal that really has none."], "caution": "Some of these results are doubtful; see the notes after them.", "values": {"electron_mass_mₑ": 4.2, "electron_masses_by_direction_mₑ": {"along b": 2.1, "at 23° from the normal to the bc plane": 5.0, "at 4° from [10−1]": 28}, "electron_density_of_states_mass_mₑ": 5.1, "effective_density_of_conduction_states_at_300_K_per_cm3": 2.9e+20, "distance_to_the_next_conduction_band_of_its_spin_eV": 0.0, "hole_mass_mₑ": 10, "hole_masses_by_direction_mₑ": {"at 20° from [101]": 5.3, "along b": 15, "at 15° from [10−1]": 31}, "hole_density_of_states_mass_mₑ": 9.3, "effective_density_of_valence_states_at_300_K_per_cm3": 7.2e+20, "distance_to_the_next_valence_band_of_its_spin_eV": 0.0}, "structure": {"cell": {"a": 5.336, "b": 5.522, "c": 9.265, "beta": 125}, "sites": [["Ca", "4e", 0.2341, 0.0602, 0.7487], ["Ni", "2a", 0, 0, 0], ["Rh", "2d", 0.5, 0, 0.5], ["O", "4e", 0.1607, 0.1955, 0.4543], ["O", "4e", 0.2594, 0.7095, 0.4515], ["O", "4e", 0.3478, 0.0257, 0.2553]], "relaxed_in": "r²SCAN+U (U = 2.4 eV on Ni)", "starting_structure": "a calculated one from the Alexandria database"}, "ground_state": {"method": "r²SCAN+U", "program": "dft", "energy_above_hull_meV_per_atom": 21, "magnetic_order": "antiferromagnetic"}, "notes_on_the_results": {"notes": ["The gap of these bands, 0.42 eV, is well under HSE06's, 1.08, but HSE06 can overstate the gaps of such compounds, so either may be the nearer.", "The real crystal may be a metal, without these band edges.", "The magnetic cell is twice as large as the crystal's primitive cell. That folds the bands, so the next band can be the same one, brought from another wavevector.", "The remaining notes are on the crystal's structure and ground state.", "In its magnetic order, a distortion shifts atoms by up to 0.03 Å, which is averaged out in the structure that is given.", "The crystal has moments on Rh, which has no U, and in our tests on such compounds the gap in r²SCAN+U was typically a third of HSE06's.", "The ground state leaves out spin–orbit coupling, which is strong on Rh, and can change or remove the moments, and with them the order and any gap."], "on_the_method": {"known_error": "We have no test on magnets or on bands as narrow as its electrons' and holes', whose masses depend strongly on the functional and the U, and whose real carriers often hop as small polarons."}}, "run_times": {"this_property": ["r²SCAN+U single point with band energies, 7 runs (40 atoms, 96 k-points, spin-polarised): from 5.0 min (bands at 160 k-points) to 12 min (bands at 273 k-points) on 16 vCPUs (Intel Xeon), summing to 54 min.", "BoltzTraP2, band interpolation and Boltzmann transport (40 atoms, 28 bands, 534 irreducible k-points): 9 s on 4 vCPUs (AMD EPYC).", "Together these used 15 vCPU-hours."]}}